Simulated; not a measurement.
{"formula": "C9H6N2S", "space_group": "P-1", "property": "effective masses", "method": {"name": "r²SCAN+rVV10 without spin–orbit coupling or phonons, as the bare bands' conductivity masses, averaged over each edge's carriers at 300 K", "program": "The DFT code and BoltzTraP2 26.3.1"}, "notes": ["A carrier's mass is the harmonic mean over directions.", "The distance to the next band is the least at one k-point, among the states within 0.1 eV of the edge.", "Coordinates of k are in the reciprocal axes of the conventional cell.", "The remaining notes are on the crystal's structure and ground state.", "In a crystal of molecules, the gap in r²SCAN+rVV10 was typically 35 to 45% narrower than by G₀W₀ in our tests."], "caution": "Some of these results are doubtful; see the notes after them.", "structure": {"cell": {"a": 8.661, "b": 9.711, "c": 9.958, "alpha": 81.12, "beta": 80.19, "gamma": 87.78}, "sites": [["C", "2i", 0.004, 0.238, 0.1209], ["C", "2i", 0.0237, 0.2382, 0.6032], ["C", "2i", 0.0597, 0.6773, 0.2939], ["C", "2i", 0.1087, 0.1249, 0.1435], ["C", "2i", 0.1228, 0.1294, 0.3938], ["C", "2i", 0.1381, 0.1375, 0.6236], ["C", "2i", 0.1606, 0.0808, 0.2663], ["C", "2i", 0.1657, 0.0572, 0.0285], ["C", "2i", 0.1936, 0.0758, 0.5067], ["C", "2i", 0.3126, 0.426, 0.0949], ["C", "2i", 0.3298, 0.4435, 0.6052], ["C", "2i", 0.3331, 0.4127, 0.8492], ["C", "2i", 0.3742, 0.3693, 0.212], ["C", "2i", 0.3753, 0.3656, 0.9787], ["C", "2i", 0.3825, 0.3694, 0.7232], ["C", "2i", 0.4296, 0.8171, 0.7085], ["C", "2i", 0.4848, 0.2652, 0.1884], ["C", "2i", 0.487, 0.2568, 0.7012], ["H", "2i", 0.0219, 0.7101, 0.1946], ["H", "2i", 0.0357, 0.5663, 0.3264], ["H", "2i", 0.1864, 0.6891, 0.2814], ["H", "2i", 0.177, 0.1084, 0.722], ["H", "2i", 0.2455, -0.0047, 0.266], ["H", "2i", 0.2249, 0.5083, 0.0899], ["H", "2i", 0.2816, -0.0062, 0.5005], ["H", "2i", 0.2492, 0.499, 0.8497], ["H", "2i", 0.3031, 0.8095, 0.7418], ["H", "2i", 0.3403, 0.4017, 0.3123], ["H", "2i", 0.4582, 0.9277, 0.6946], ["H", "2i", 0.461, 0.7788, 0.6098], ["N", "2i", 0.0796, 0.6681, 0.9006], ["N", "2i", 0.2136, 0.0016, 0.9346], ["N", "2i", 0.2869, 0.5062, 0.5093], ["N", "2i", 0.4289, 0.8363, 0.319], ["S", "2i", 0.0145, 0.7422, 0.5627], ["S", "2i", 0.4873, 0.763, 0.9804]], "relaxed_in": "r²SCAN+rVV10", "starting_structure": "a measured one from the Crystallography Open Database"}, "values": {"electron_mass_mₑ": 2.7, "electron_masses_by_direction_mₑ": {"at 7° from the normal to the ab plane": 1.1, "at 12° from b": 5.2, "at 12° from the normal to the bc plane": 19}, "electron_density_of_states_mass_mₑ": 4.5, "effective_density_of_conduction_states_at_300_K_per_cm3": 2.4e+20, "conduction_bottom_at": "near k = (0.18, 0.41, 0.47)", "distance_to_the_next_conduction_band_eV": 0.01, "hole_mass_mₑ": 3.9, "hole_masses_by_direction_mₑ": {"at 2° from the normal to the ab plane": 2.0, "at 10° from [110]": 4.1, "at 16° from [1−10]": 26}, "hole_density_of_states_mass_mₑ": 4.8, "effective_density_of_valence_states_at_300_K_per_cm3": 2.6e+20, "valence_top_at": "zone-boundary point k = (0.5, 0, 0.5)", "distance_to_the_next_valence_band_eV": 0.0}, "ground_state": {"method": "r²SCAN+rVV10", "program": "dft", "energy_above_hull_meV_per_atom": 321, "magnetic_order": "none"}, "notes_on_the_results": {"notes": ["The remaining notes are on the crystal's structure and ground state.", "Its volume ends 9% smaller than in the measured structure from which it began. The calculation leaves out thermal and zero-point expansion."], "on_the_method": {"known_error": "We have no test on crystals of molecules or on bands as narrow as its holes', whose masses depend strongly on the functional, and whose real carriers often hop as small polarons."}}, "run_times": {"this_property": ["r²SCAN+rVV10 single point with band energies, 6 runs (72 atoms, 18 k-points): from 18 s (bands at 1 k-point) to 2.5 min (bands at 320 k-points) on 16 vCPUs (Intel Xeon), summing to 8.9 min.", "BoltzTraP2, band interpolation and Boltzmann transport (72 atoms, 8 bands, 559 irreducible k-points): 6 s on 4 vCPUs (AMD EPYC).", "Together these used 2.4 vCPU-hours."]}}